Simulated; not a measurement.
{"formula": "ZrIrZn11", "space_group": "C2/m", "property": "optical response and colour of a metal", "method": {"name": "r²SCAN", "program": "dft", "known_error": "In our tests on 21 metals, its reflectance near 633 nm missed the measured one by 4 percentage points in the median, but by 19 to 28 in copper, TiN and AuAl₂, and in an earlier test by 38 in VN."}, "notes": ["The spectrum is that of independent particles, without local fields or spin–orbit coupling. The free electrons' damping isn't calculated, but taken as 0.1 eV. The transitions between bands are smeared by 0.1 eV, and their lifetimes, which would smooth peaks and dips, are left out.", "A reflectance is a flat surface's at normal incidence, and the colour is that of its mirror reflection in daylight. They and ε are means over polarisations. The film is free-standing and has that mean ε, and the sunlight is AM1.5G. The sphere is far smaller than the wavelength, and a value for a range is a mean over photon energy. The dip is the lowest clear local minimum from 390 to 750 nm, and its place is only rough.", "The lowest plasmon is taken as the first energy at which ε₁ rises through zero with an ε₂ under 2, or under 5 if that zero is sharp. The strongest peak of energy loss can lie far higher. Over 8 eV ε₁ often grazes zero, so the plasmon can be many eV wide, and another zero could have counted. Its energy hasn't been tested against measurement."], "structure": {"cell": {"a": 5.067, "b": 12.367, "c": 6.551, "beta": 111.43}, "sites": [["Zr", "2a", 0, 0, 0], ["Ir", "2c", 0, 0, 0.5], ["Zn", "2d", 0, 0.5, 0.5], ["Zn", "4e", 0.25, 0.25, 0], ["Zn", "8j", 0.102, 0.3939, 0.2095], ["Zn", "8j", 0.1589, 0.1744, 0.3515]], "relaxed_in": "r²SCAN", "starting_structure": "a calculated one from the Alexandria database"}, "values": {"unscreened_plasma_energy_of_free_electrons_eV": 4.08, "least_unscreened_plasma_energy_over_polarisations_eV": 3.74, "polarisation_of_plasmon_and_onset": "in the direction in which the crystal conducts best", "lowest_plasmon_eV": 13.83, "interband_onset_eV": null, "reflectance_percent": {"450 nm": 50, "550 nm": 53, "633 nm": 57, "650 nm": 57}, "permittivity_at_633_nm": {"ε1": -3.0, "ε2": 20}, "dip_in_reflectance": {"wavelength_nm": 470, "reflectance_percent": 50}, "interband_ε2": {"0.5 eV": 92, "0.75 eV": 67, "1 eV": 46, "1.25 eV": 34, "1.5 eV": 27, "2 eV": 19, "3 eV": 19, "5 eV": 8.3}, "plasmonic_quality_−ε1/ε2_at_633_nm": 0.15, "colour_CIELAB": {"L*": 78, "a*": 2, "b*": 3, "C*": 4}, "sunlight_absorbed_by_an_opaque_piece_percent": 38, "daylight_through_a_10_nm_film_percent": 25, "width_of_hyperbolic_range_eV": 0.0, "absorption_of_a_small_sphere_in_water_um2_per_um3": {"400 to 700 nm": 14, "700 to 1350 nm": 4.6}, "mean_interband_ε2_from_800_to_2500_nm": 50}, "ground_state": {"method": "r²SCAN", "program": "dft", "energy_above_hull_meV_per_atom": 58, "magnetic_order": "none"}, "notes_on_the_results": {"notes": ["The free electrons' plasma energy is 4.08 eV (4.3 nearly perpendicular to the bc plane, 4.2 at 5° from c and 3.7 along b). The plasmon is given for light polarised in the direction in which the crystal conducts best. That polarisation's ε₁ first rises through zero at 2.61 eV, but with an ε₂ of 15 that is too damped to count as a plasmon. The lowest zero that is sharp, or has little loss, is the plasmon at 13.83 eV.", "For light polarised in the direction in which the crystal conducts best, the ε₂ of the transitions between bands is already over 1 at 0.3 eV, the lowest energy that is looked at, so no onset is given. A clear window, in which it stays under 1 just above the plasmon, is looked for only where the plasmon lies under 5 eV.", "At 633 nm, by axis, ε is −7.2 + 20i at 4° from a, −3.7 + 20i nearly perpendicular to the ab plane and 2.0 + 19i along b. Depending on the polarisation, the reflectance runs from 51 to 61%, a contrast of 10 points.", "The absorption of a small sphere of it in water has no strong, clear peak between 0.5 and 5 eV, but rises to 59 μm² per μm³ by 5 eV. The sphere's plasmon needs ε₁ near −3.5 and a small ε₂.", "From 1.85 eV to 2.67 eV, ε₁ is negative for one polarisation and positive for another, and that is the widest of several such stretches. But to count as hyperbolic it has to be larger in size than ε₂ in both, and no such range is 0.05 eV wide. Within that stretch it comes nearest at 2.32 eV, where ε is −4.4 + 17i at 49° from a and 3.2 + 20i along b."]}, "run_times": {"this_property": ["r²SCAN single point with independent-particle optics (13 atoms, 375 k-points, 151 bands, k·p interpolation between the k-points): 53 s on 16 vCPUs (AMD EPYC)."]}}